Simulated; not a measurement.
{"formula": "Rb3Na3CdBr8", "space_group": "R-3m", "property": "Bader charges", "method": {"name": "r²SCAN+rVV10, with Bader's analysis of the density", "program": "our DFT code", "known_error": "In our tests on over 100 crystals, our DFT code's and VASP's mean charges of an element differed by 0.01 e in the median, and by about 0.3 e at most, in perchlorates, where our DFT code's match a calculation with all the electrons."}, "notes": ["Sites are numbered by element in the order of the structure's list, and are given only where an element's atoms differ by 0.05 e or more.", "A Bader charge is not an oxidation state: in a salt it's usually smaller, and in an alloy it also counts how the atoms share the space.", "Our own script averages the atoms' charges, and gives any maximum of the density on a bond between two like atoms of a non-metal or metalloid to those atoms.", "The remaining notes are on the crystal's structure and ground state.", "The gap of a halide in r²SCAN+rVV10 is typically 25 to 35% too narrow, by our tests."], "structure": {"cell": {"a": 8.608, "c": 23.338}, "sites": [["Rb", "9d", 0.5, 0, 0.5], ["Na", "9e", 0.5, 0, 0], ["Cd", "3a", 0, 0, 0], ["Br", "6c", 0, 0, 0.2635], ["Br", "18h", 0.1577, 0.8423, 0.0664]], "relaxed_in": "r²SCAN+rVV10", "starting_structure": "a calculated one from the Alexandria database"}, "values": {"mean_charges_e": {"Rb": 0.83, "Na": 0.88, "Cd": 1.09, "Br": -0.78}, "charges_of_unlike_sites_e": {"Br1": -0.85, "Br2": -0.76}, "mean_basin_volumes_Å3": {"Rb": 28.4, "Na": 9.8, "Cd": 17.4, "Br": 42.3}}, "ground_state": {"method": "r²SCAN+rVV10", "program": "our DFT code", "energy_above_hull_meV_per_atom": 42, "magnetic_order": "none"}, "notes_on_the_results": {"notes": ["The basins leave out 6% of the cell, where the density is under 0.001 electrons per bohr³."]}, "run_times": {"this_property": ["Our DFT code, r²SCAN+rVV10 single point with Bader charges (15 atoms, 108 k-points): 9 s on 16 vCPUs (Intel Xeon)."]}}